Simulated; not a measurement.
{"formula": "Ca3AlN3", "space_group": "Cmce", "property": "lattice thermal conductivity", "of": {"temperature_K": 600}, "method": {"name": "the phonons' Boltzmann equation with three-phonon, four-phonon and isotope scattering, and wave-like tunnelling between branches, on forces from r²SCAN", "program": "The DFT code, phono3py 4.13 and FourPhonon 1.3, with our own scripts for the force constants", "known_error": "In our test of r²SCAN near 300 K on 7 crystals with such strongly damped phonons, it was typically a factor of 1.4 from the measured value, and mostly too low."}, "notes": ["The crystal is taken as perfectly ordered, and any mixing of its elements on one kind of site, as in a solid solution, would usually lower the conductivity, and greatly if their masses differ widely.", "The conductivity is a mean over directions, for the perfect lattice as it is at 0 K, whether or not that survives to this temperature.", "The force constants were fitted to the forces in 50 randomly displaced supercells, with Born charges found by perturbation theory with r²SCAN.", "The strongest bonds set the cubic forces' share, which says little of a loosely held atom.", "The carriers' medians are weighted by the heat that each mode carries, and that of the free path needn't be the product of the other two. These medians follow whichever modes still carry the heat, so more scattering can raise them.", "Branches are counted from the lowest at each wavevector.", "The phonons' mesh has 210 wavevectors, and a listed mode's share of the heat is that of all its equivalent wavevectors together. The modes nearest Γ also stand for the longer waves that the mesh misses, so their shares, and those of the lowest frequencies, depend on the mesh.", "Tunnelling between branches is in the conductivity, and is left out of the shares of the heat and of the medians.", "An element's sites are numbered in the order in which the structure lists them.", "Wavevectors q are in the reciprocal axes of the conventional cell.", "The remaining notes are on the crystal's structure and ground state.", "The gap in r²SCAN is typically 20 to 30% too narrow, by our tests."], "caution": "Some of these results are doubtful; see the notes after them.", "structure": {"cell": {"a": 14.91, "b": 5.514, "c": 9.682}, "sites": [["Ca", "8f", 0, 0.1288, 0.1615], ["Ca", "16g", 0.1814, 0.1458, 0.8645], ["Al", "8d", 0.4133, 0, 0], ["N", "8f", 0, 0.2034, 0.4074], ["N", "16g", 0.1567, 0.205, 0.6166]], "relaxed_in": "r²SCAN", "starting_structure": "a calculated one from the Alexandria database"}, "values": {"conductivity_W_per_m_K": 2.5, "conductivity_by_axis_W_per_m_K": {"a": 2.2, "b": 2.9, "c": 2.5}, "isotopically_pure_conductivity_W_per_m_K": 2.5, "conductivity_in_100_nm_grains_W_per_m_K": 2.2, "conductivity_by_axis_within_one_100_nm_grain_W_per_m_K": {"a": 2.0, "b": 2.5, "c": 2.2}, "frequency_below_which_heat_is_carried_in_100_nm_grains_cm-1": {"50%": 84, "90%": 257}, "percent_of_heat_by_the_lowest_three_branches_in_100_nm_grains": 52, "lattice_thermal_diffusivity_mm2_per_s": 0.93, "isochoric_heat_capacity_MJ_per_m3_K": 2.73, "heat_carriers": {"median_free_path_nm": 11, "median_speed_km_per_s": 3.7, "median_lifetime_ps": 2.5, "percent_of_heat_capacity_that_carries_half_the_heat": 0.54}, "frequency_below_which_heat_is_carried_cm-1": {"50%": 73, "90%": 236}, "percent_of_heat_by_frequency_cm-1": {"0 to 50": 24, "50 to 100": 44, "100 to 150": 11, "150 to 200": 7, "200 to 250": 5, "250 to 300": 2, "300 to 350": 1, "350 to 400": 1, "over 400": 4}, "percent_of_heat_by_branch": {"1": 14, "2": 30, "3": 14, "4": 11, "5": 3, "6": 1, "7 to 84": 27}, "modes_that_carry_the_most_heat": [{"branch": 2, "at": "q = (0, 1/7, 0)", "equivalent_wavevectors": 2, "frequency_cm-1": 42, "speed_km_per_s": 4.8, "lifetime_ps": 18, "percent_of_heat": 5.4}, {"branch": 2, "at": "q = (0, 0, 1/5)", "equivalent_wavevectors": 2, "frequency_cm-1": 34, "speed_km_per_s": 4.8, "lifetime_ps": 23, "percent_of_heat": 5.2}, {"branch": 4, "at": "q = (0, 1/7, 1/5)", "equivalent_wavevectors": 4, "frequency_cm-1": 87, "speed_km_per_s": 7.5, "lifetime_ps": 3.6, "percent_of_heat": 4.1}, {"branch": 3, "at": "q = (0, 1/7, 0)", "equivalent_wavevectors": 2, "frequency_cm-1": 59, "speed_km_per_s": 6.6, "lifetime_ps": 6.3, "percent_of_heat": 3.6}, {"branch": 2, "at": "q = (1/3, 1/7, 0)", "equivalent_wavevectors": 4, "frequency_cm-1": 51, "speed_km_per_s": 4.5, "lifetime_ps": 8.5, "percent_of_heat": 3.4}, {"branch": 3, "at": "q = (0, 0, 1/5)", "equivalent_wavevectors": 2, "frequency_cm-1": 54, "speed_km_per_s": 7.7, "lifetime_ps": 5.2, "percent_of_heat": 3.0}, {"branch": 3, "at": "q = (1/3, 0, 0)", "equivalent_wavevectors": 2, "frequency_cm-1": 56, "speed_km_per_s": 7.3, "lifetime_ps": 4.8, "percent_of_heat": 2.8}, {"branch": 4, "at": "q = (1/3, 0, 1/5)", "equivalent_wavevectors": 4, "frequency_cm-1": 73, "speed_km_per_s": 6.7, "lifetime_ps": 2.9, "percent_of_heat": 2.3}], "heat_capacity_weighted_anharmonic_linewidth_percent_of_frequency": 5.5, "cubic_forces_at_classical_thermal_displacements_percent_of_harmonic": 21, "four_phonon_percent_of_heat_carrying_phonons_scattering": 14, "tunnelling_percent_of_conductivity": 36}, "ground_state": {"method": "r²SCAN", "program": "dft", "energy_above_hull_meV_per_atom": 54, "magnetic_order": "none"}, "notes_on_the_results": {"notes": ["The conductivity would be 12% higher without four-phonon scattering, and unchanged in the relaxation-time approximation.", "Our own correction for the longest sound waves, which phono3py's mesh samples poorly, gives 11% of the conductivity.", "The grains' walls are taken to scatter every phonon. The conductivity in grains includes 0.92 W/(m K) of tunnelling, which was calculated again with the walls' scattering added to the modes' widths. The values by axis within one grain include tunnelling.", "Tunnelling isn't calculated again for the mean values without four-phonon scattering and with one isotope of each element, but is held at 0.91 W/(m K).", "By the fitted force constants, the lowest optical mode at Γ is 58 cm⁻¹, with 77% of its kinetic energy on Ca (62% on Ca2 and 15% on Ca1) and 15% on N (12% on N2); and the lowest mode of the waves that double the cell, at the zone-boundary point q = (1, 0, 0), is 48 cm⁻¹, with 71% of its kinetic energy on Ca (70% on Ca2), 18% on N (13% on N2) and 11% on Al. A mode can be low because its atoms are heavy, so these shares needn't show which atom is held most loosely.", "At 600 K its phonons are strongly damped. Heat then also shifts their frequencies, which is left out, and can change the value by a third or more.", "A separate calculation of its harmonic spectrum, by frozen waves, found no imaginary mode at its own wavevectors.", "The remaining notes are on the crystal's structure and ground state.", "The crystal lies 54 meV per atom above another structure of this formula, one from the Materials Project in space group P2_1/c."]}, "run_times": {"this_property": ["Drawing of randomly displaced supercells: 2 s on 4 vCPUs (AMD EPYC).", "r²SCAN single point, 54 runs: from 8 s (84 atoms, 3 k-points) to 91 s (140 atoms, 6 k-points) on 16 vCPUs (Intel Xeon), summing to 24 min.", "r²SCAN DFPT permittivity and Born charges with their ground state (28 atoms, 45 k-points, further k-points of its own for the field's response): 86 s on 16 vCPUs (Intel Xeon).", "phono3py and FourPhonon, phonon Boltzmann transport with three-phonon scattering and randomly sampled four-phonon processes, after a fit of force constants to given forces (28 atoms, 210 three-phonon q-points): 5.7 min on 16 vCPUs (AMD EPYC).", "Together these used 8.3 vCPU-hours."]}}